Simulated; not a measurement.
{"formula": "YBiO3", "space_group": "C2/c", "property": "refractive index and optical absorption", "method": {"name": "r²SCAN by independent particles, moved to HSE06's gap, without excitons, local fields, phonons or spin–orbit coupling", "program": "dft", "known_error": "In our tests on 54 crystals with direct gaps over 1.2 eV, it missed the refractive index measured below the gap by 3% on average, while Abbe numbers were about a quarter too high, and absorption near the edge was often only half the measured."}, "notes": ["If p, d or f levels of Bi form a band edge, spin–orbit coupling mixes them, which can brighten a weak or forbidden transition, though not one that parity forbids.", "The onsets share the error of HSE06's gap. In our tests on 56 compounds of Tl, Pb or Bi, HSE06 without spin–orbit coupling missed the measured gap by 0.5 eV on average, and was usually too wide.", "Coordinates of k are in the reciprocal axes of the conventional cell.", "The remaining notes are on the crystal's structure and ground state.", "With spin–orbit coupling a gap in r²SCAN is usually too narrow, so it needn't be nearer the real one than the gap without."], "caution": "Some of these results are doubtful; see the notes after them.", "values": {"refractive_index_at_long_wavelengths": 2.1, "electronic_permittivity": 4.4, "refractive_index_at_589_nm": 2.16, "refractive_index_at_589_nm_by_polarisation": {"along b": 2.12, "at 11° from c": 2.17, "at 29° from a": 2.18}, "birefringence_at_long_wavelengths": 0.05, "birefringence_at_589_nm": 0.06, "abbe_number": 25, "onset_of_direct_absorption_at_1_per_μm_eV": 4.42, "onset_above_band_gap_eV": 0.19, "onset_of_direct_absorption_at_10_per_μm_eV": 4.75, "direct_absorption_at_589_nm_per_μm": 0, "efficiency_of_an_ideal_solar_cell_0.5_μm_thick_by_direct_absorption_percent": 0.0}, "structure": {"cell": {"a": 10.43, "b": 6.217, "c": 10.649, "beta": 108.51}, "sites": [["Y", "4c", 0.25, 0.25, 0], ["Y", "4e", 0, 0.2505, 0.25], ["Bi", "8f", 0.1363, 0.1623, 0.6357], ["O", "8f", 0.0765, 0.1672, 0.0787], ["O", "8f", 0.1492, 0.0371, 0.8253], ["O", "8f", 0.1709, 0.4577, 0.367]], "relaxed_in": "r²SCAN", "starting_structure": "a guess, made by putting other elements into another crystal's structure, and relaxing or resizing it with learned potentials"}, "ground_state": {"method": "r²SCAN", "program": "dft", "energy_above_hull_meV_per_atom": 51, "magnetic_order": "none"}, "notes_on_the_results": {"notes": ["Every transition is moved up by 0.72 eV, which makes the least direct gap 4.36 eV, as in HSE06. The band gap in HSE06 is 4.23 eV, and without phonons nothing is absorbed between the two.", "The transition across r²SCAN's least direct gap, at a point near k = (0.95, 0, −0.09), is forbidden or nearly so: its Kane energy 2|p|²/m is under 0.01 eV. The first transition at that point whose mean Kane energy is 1 eV or more lies 0.78 eV higher.", "The polarisations' onsets lie close together: their spread, from where one reaches 1 per μm to where all do, is 0.06 eV.", "Up to 11 eV, the mean ε₂, smoothed, has a peak of 6.5 at 7.8 eV.", "Spin–orbit coupling, which is left out, narrows the least direct gap by 0.21 eV, and may move the onsets by as much.", "The remaining notes are on the crystal's structure and ground state.", "Only estimates put some other structures of this formula higher, so one may still be lower. They rest on stored DFT results in the DFT code's r²SCAN+D4, shifted by a fit to the scale of the DFT code's r²SCAN. Only the shift depends on structures that a learned potential relaxed.", "Without spin–orbit coupling, a wide gap in r²SCAN of an oxide of Bi is typically within about 10% of the measured edge of absorption."]}, "run_times": {"this_property": ["HSE06 single point with band energies (20 atoms, 18 k-points, bands at 9 k-points): 37 s on 16 vCPUs (AMD EPYC).", "r²SCAN single point with independent-particle optics, 2 runs (20 atoms, 64 k-points): 28 s (1 k-point for the optics, 58 empty bands) and 12 min (87 empty bands) on 4 vCPUs (AMD EPYC).", "Together these used 61 vCPU-minutes."]}}